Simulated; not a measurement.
{"formula": "GeSb2Te4", "space_group": "Pbam", "property": "Seebeck coefficient against doping and temperature", "of": {"carriers": "holes"}, "method": {"name": "Boltzmann equation at a constant relaxation time, on r²SCAN's bands with spin–orbit coupling and without rVV10", "program": "The DFT code and BoltzTraP2 26.3.1", "known_error": "In our tests on 18 doped crystals with gaps under 1 eV in r²SCAN, it missed 76 measured coefficients by 24 μV/K in the median, and nine in ten by under 100. Our checks add no k-points between the lines that a note describes, so a value can occasionally be off by several times what they show, above all where many bands cross near an edge, as in a supercell."}, "notes": ["The undoped values hang on the gap, and the coefficient above all on the assumption that electrons and holes have the same relaxation time.", "Each mass is that of one parabolic band with as many holes and the same conductivity or Seebeck coefficient. Those are of the holes alone, and count the undoped crystal's own among them.", "While one sign of carrier conducts, the coefficient depends on how the relaxation time changes with energy, and not on its length. The second set of values has scattering in proportion to the density of states, which in doped crystals missed measurements by more, nearly always falling short, and sometimes had the wrong sign.", "The highest power factor is sought among the dopings of 10¹⁷ to 10²¹ per cm³ that give the coefficient the carriers' own sign, and leave the Fermi level within 0.5 eV of the gap.", "Doping only moves the Fermi level in the static crystal's bands, which is crude at 10²¹ per cm³. Phonon drag and polarons are left out, and whether the crystal can be so doped or so heated isn't calculated.", "The remaining notes are on the crystal's structure and ground state.", "Without spin–orbit coupling, a narrow gap in r²SCAN+rVV10 of a compound of Sb, Te, Hg or Tl can be too wide as well as too narrow."], "caution": "Some of these results are doubtful; see the notes after them.", "structure": {"cell": {"a": 8.022, "b": 14.026, "c": 4.152}, "sites": [["Ge", "2a", 0, 0, 0], ["Sb", "4h", 0.1686, 0.3593, 0.5], ["Te", "4g", 0.1021, 0.8003, 0], ["Te", "4h", 0.2444, 0.0512, 0.5]], "relaxed_in": "r²SCAN+rVV10", "starting_structure": "a calculated one from the Alexandria database"}, "values": {"net_doping_per_cm3": [1e+18, 1e+19, 1e+20, 1e+21], "seebeck_coefficient_microvolt_per_K": {"300 K": [254, 346, 161, 40], "600 K": [-7, 93, 221, 75], "900 K": [-21, 1, 155, 101]}, "seebeck_coefficient_with_scattering_by_density_of_states_microvolt_per_K": {"300 K": [-112, 294, 133, 1], "600 K": [-136, -89, 146, 26], "900 K": [-92, -84, 23, 50]}, "seebeck_coefficient_by_axis_microvolt_per_K": {"a": {"300 K": [359, 348, 160, 31], "600 K": [103, 186, 220, 61], "900 K": [79, 99, 192, 85]}, "b": {"300 K": [-388, 276, 244, 95], "600 K": [-245, -212, 256, 143], "900 K": [-166, -155, 34, 164]}, "c": {"300 K": [352, 346, 159, 32], "600 K": [52, 148, 217, 66], "900 K": [-9, 15, 161, 93]}}, "conductivity_over_relaxation_time_1e18_per_ohm_m_s": {"300 K": [0.11, 0.63, 6.1, 42], "600 K": [1.5, 1.6, 5.4, 38], "900 K": [4.8, 4.8, 6.2, 33]}, "conductivity_over_relaxation_time_by_axis_1e18_per_ohm_m_s": {"a": {"300 K": [0.14, 0.87, 8.4, 53], "600 K": [1.6, 1.8, 7.2, 46], "900 K": [4.6, 4.7, 7.4, 40]}, "b": {"300 K": [0.046, 0.044, 0.41, 16], "600 K": [1.2, 0.91, 1.0, 16], "900 K": [3.7, 3.4, 2.7, 16]}, "c": {"300 K": [0.15, 0.98, 9.3, 56], "600 K": [1.9, 2.1, 7.9, 51], "900 K": [6.2, 6.2, 8.6, 45]}}, "undoped_seebeck_coefficient_microvolt_per_K": {"300 K": -24, "600 K": -18, "900 K": -23}, "undoped_seebeck_coefficient_with_scattering_by_density_of_states_microvolt_per_K": {"300 K": -275, "600 K": -140, "900 K": -93}, "undoped_seebeck_coefficient_by_axis_microvolt_per_K": {"a": {"300 K": 136, "600 K": 92, "900 K": 77}, "b": {"300 K": -418, "600 K": -247, "900 K": -168}, "c": {"300 K": 124, "600 K": 39, "900 K": -12}}, "undoped_conductivity_over_relaxation_time_1e18_per_ohm_m_s": {"300 K": 0.1, "600 K": 1.6, "900 K": 4.8}, "undoped_conductivity_over_relaxation_time_by_axis_1e18_per_ohm_m_s": {"a": {"300 K": 0.1, "600 K": 1.6, "900 K": 4.6}, "b": {"300 K": 0.084, "600 K": 1.2, "900 K": 3.7}, "c": {"300 K": 0.11, "600 K": 1.9, "900 K": 6.2}}, "undoped_carriers_of_each_sign_per_cm3": {"300 K": 6.7e+17, "600 K": 1.2e+19, "900 K": 4.6e+19}, "fermi_level_below_the_valence_band_top_eV": {"300 K": [-0.1, -0.05, 0.03, 0.2], "600 K": [-0.13, -0.11, -0.01, 0.19], "900 K": [-0.15, -0.14, -0.07, 0.16]}, "conductivity_mass_in_electron_masses": {"300 K": [0.45, 0.45, 0.47, 0.67], "600 K": [0.52, 0.52, 0.54, 0.75], "900 K": [0.63, 0.63, 0.65, 0.85]}, "seebeck_mass_in_electron_masses": {"300 K": [1.5, 1.5, 1.5, 1.3], "600 K": [1.4, 1.4, 1.4, 1.3], "900 K": [1.4, 1.4, 1.3, 1.2]}, "highest_power_factor_over_relaxation_time_1e10_W_per_m_K2_s": {"300 K": 16, "600 K": 32, "900 K": 41}, "doping_at_that_power_factor_per_cm3": {"300 K": 1e+20, "600 K": 3e+20, "900 K": 5e+20}, "seebeck_coefficient_at_that_power_factor_microvolt_per_K": {"300 K": 161, "600 K": 156, "900 K": 147}, "gap_of_these_bands_eV": 0.19}, "ground_state": {"method": "r²SCAN+rVV10", "program": "dft", "energy_above_hull_meV_per_atom": 83, "magnetic_order": "none"}, "notes_on_the_results": {"notes": ["The undoped crystal's own electrons and holes change the coefficient by 10 μV/K or more up to 10¹⁸ per cm³ at 300 K, up to 10²⁰ at 600 K and up to 10²⁰ at 900 K, and the second set's often at heavier doping and lower temperature too. Those values, of which some even have their sign reversed, hang on the gap, and on giving electrons and holes the same relaxation time. r²SCAN usually makes a gap too narrow. HSE06 gives these bands a gap of 0.38 eV.", "The bands have a gap of 0.19 eV, against a gap of 0.16 eV without spin–orbit coupling.", "The sums count the calculated bands' states within 1.2 eV of the band edges, with BoltzTraP2's limit on the Fermi function's argument (fd._FD_XMAX) set to 60. For the second set, our script finds the mean squared velocity at each energy in bins of 0.005 meV, on up to eight randomly shifted k-meshes.", "BoltzTraP2 interpolated the bands from 1,184 k-points that symmetry leaves distinct, and misses further points near the edges by about 1 meV. The crystal's lattice planes lie up to 14.0 Å apart, so each k-point near a band edge was put on a line of 16 across the zone, at right angles to those planes. As a check, the sums were repeated with lines of half as many, and with a Fourier series that is smoother from one line to the next, and on a coarser mesh of the interpolated bands, each time with other random shifts. That changes the given tables of Seebeck coefficients and conductivities by 2% or less, with a coefficient's size taken as at least 86 μV/K and at most 500.", "The values without an axis are for grains of all orientations side by side. It can conduct under 5% as well along b as it does at best, so the coefficient there is of little use, and a few carriers of the other sign can set it.", "The remaining notes are on the crystal's structure and ground state.", "Another structure of this formula, one from Alexandria in space group R-3m, whose strongest bonds, judged by their lengths, form layers, lies 75 meV per atom below the crystal."]}, "run_times": {"this_property": ["r²SCAN single point, 2 runs (14 atoms): 18 s (30 k-points) and 29 s (84 k-points) on 4 vCPUs (AMD EPYC).", "r²SCAN single point with band energies, 2 runs (14 atoms, 60 k-points): 14 s (bands at 30 k-points) and 19 s (bands at 86 k-points) on 16 vCPUs (AMD EPYC).", "r²SCAN+SOC single point with band energies, 5 runs (14 atoms, 48 k-points): from 16 s (bands at 19 k-points) to 3.1 min (bands at 124 k-points) on 16 vCPUs, summing to 7.5 min.", "r²SCAN+SOC single point with band energies, 5 runs (14 atoms, 48 k-points): from 2.1 min (bands at 165 k-points) to 5.9 min (bands at 164 k-points) on 16 vCPUs (Intel Xeon), summing to 19 min.", "BoltzTraP2, band interpolation and Boltzmann transport, 4 runs (14 atoms, 13 bands): from 18 s (641 irreducible k-points) to 48 s (1,184 irreducible k-points) on 4 vCPUs (AMD EPYC), summing to 1.7 min.", "Together these used 7.3 vCPU-hours."]}}